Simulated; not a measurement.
{"material": "amorphous Ge₃₇Te₆₃", "nominal_atomic_percent": {"Ge": 37.0, "Te": 63.0}, "how_its_cells_were_made": "A learned potential (a NEP) cooled 6 melts of about 100 atoms (starting temperature 1200 K) at 0.7 to 2.1 K/ps, under 0.3 GPa, and another, PET-MAD, annealed them. VASP, in r²SCAN+rVV10 without spin, then relaxed each glass's atoms and volume at 0 K. The melts were cooled under a load, which was chosen to bring six trial glasses near their measured densities. So fast a quench leaves more disorder than a real glass has, and the composition may really crystallise or unmix.", "cells": 6, "density": {"method": "The volume that VASP's r²SCAN+rVV10 gave after the learned potential's quench.", "known_error": "It was about 4% under the measured density in 32 chalcogenide glasses and films.", "g_per_cm3": 5.43}, "thermal_conductivity": {"method": "Calculated by the harmonic theory of Allen and Feldman, in r²SCAN+rVV10 without spin, by our plane-wave PAW DFT code. That relaxed each cell's atoms again at its volume, to 0.003 eV/Å, and found its force constants by perturbation theory, at 300 eV and Γ. They were interpolated to 4×4×4 wavevectors, with the long-ranged forces of the Born charges. Those forces are left out in cells 2, 3, 4, 5 and 6, and the levels there are smeared by 0.05 eV. A mode's diffusivity sums its couplings to the others by the heat flux, and we gave that sum's delta function a Gaussian's standard deviation of 0.29 to 0.3 meV, which is four spacings of the lower half of the modes. The modes have Bose–Einstein statistics, and the structure is frozen at every temperature. Anharmonicity, the long free paths of sound waves, any electrons' heat and a film's interfaces are left out.", "known_error": "It usually reads low, and it failed its check on changes. For about 35 chalcogenide glasses and films at room temperature, it gave a median of about 0.75 of the measured value, and 0.6 to 1.15 for eight in ten. Most bulk selenides read about 0.7, as did Ge₂Sb₂Te₅, the best-measured film, while one laboratory's films and two Te-rich glasses mostly read high. It followed the changes among bulk Ge–Ga–Se glasses, but among like tellurides it did worse than assuming none. Other temperatures are unchecked, and many such glasses soften or crystallise below 600 K.", "numerical_tests": "In tests on about ten chalcogenide cells, another k-point moved the value at 300 K by up to 4%, and the recommended 500 eV by about 1% at most. Leaving out the Born charges' forces lowered it by 2 to 6%. VASP's force constants, with our own sum, gave 7% more in one cell. Twice the atoms moved GeSe₂'s by −1 ± 3%.", "cautions": ["Some of these results are doubtful; see the notes after them."], "at_300_k_w_per_m_k": 0.141, "its_standard_error_over_the_cells": 0.004, "by_cell_at_300_k_w_per_m_k": {"1": 0.132, "2": 0.132, "3": 0.156, "4": 0.138, "5": 0.148, "6": 0.139}, "thermal_diffusivity_at_300_k_mm2_per_s": 0.115, "by_temperature_w_per_m_k": {"100 K": 0.133, "150 K": 0.138, "200 K": 0.139, "250 K": 0.14, "300 K": 0.141, "400 K": 0.141, "500 K": 0.142, "600 K": 0.142}, "notes_on_the_results": {"cautions": ["In cell 3, some interpolated modes away from Γ are imaginary, and are left out.", "Cell 4: Its response to a field was very uneven, or off by over 10% by the program's estimate, so it was run again without the field."]}}, "minimum_thermal_conductivity": {"method": "Cahill and Pohl's formula, for comparison, with the speeds of sound from Voigt's averages of VASP's r²SCAN+rVV10 elastic constants. For those a learned potential proposed how the ions follow a strain.", "known_error": "It reads high. For about 35 chalcogenides, the value at 300 K was a median 1.3 times the measured one, and 1.1 to 2.1 for eight in ten. Such cells' Young's moduli average about 14% under the measured ones, so the speeds are probably a little low.", "longitudinal_and_transverse_speeds_km_per_s": [2.38, 1.29], "at_300_k_w_per_m_k": 0.27, "at_high_temperature_w_per_m_k": 0.27}, "thermodynamics": {"method": "Our harmonic sums over the same r²SCAN+rVV10 modes of our DFT code, at constant volume.", "known_error": "They weren't checked against measurements. They leave out anharmonicity, expansion, the glass transition and the configurational entropy.", "heat_capacity_j_per_g_k": {"100 K": 0.184, "150 K": 0.208, "200 K": 0.218, "250 K": 0.223, "300 K": 0.226, "400 K": 0.229, "500 K": 0.23, "600 K": 0.231}, "vibrational_entropy_at_300_k_j_per_k_and_mole_of_atoms": 46.8, "zero_point_energy_mev_per_atom": 20.3}, "vibrations": {"method": "Our sums over the same harmonic r²SCAN+rVV10 modes and Allen–Feldman diffusivities of our DFT code, with the cells pooled. A participation ratio is 1 where all atoms share a mode's energy equally.", "known_error": "They weren't checked against measurements. In four cells of various glasses, VASP's wavenumbers agreed within about 5 cm⁻¹ (root mean square). So small a cell describes the lowest band poorly, and overstates a localised mode's participation ratio.", "columns": ["per cent of the modes", "their mean diffusivity in mm²/s", "per cent of the conductivity at 300 K", "their mean participation ratio at Γ", "per cent of the infrared intensity at Γ, by the Born charges of cell 1"], "by_wavenumber_per_cm": {"0 to 20": [2.6, 0.507, 12.0, 0.35, 0.2], "20 to 40": [11.0, 0.277, 27.3, 0.46, 3.3], "40 to 60": [15.4, 0.194, 26.7, 0.46, 6.1], "60 to 80": [15.2, 0.136, 18.4, 0.46, 8.0], "80 to 100": [10.6, 0.081, 7.6, 0.34, 7.2], "100 to 120": [5.0, 0.033, 1.4, 0.17, 8.9], "120 to 140": [7.0, 0.033, 2.0, 0.18, 7.6], "140 to 160": [7.5, 0.029, 1.9, 0.14, 20.8], "160 to 180": [7.3, 0.019, 1.2, 0.11, 8.1], "180 to 200": [5.1, 0.012, 0.5, 0.08, 9.2], "200 to 220": [6.5, 0.013, 0.7, 0.08, 9.0], "220 to 240": [5.3, 0.01, 0.4, 0.06, 9.3], "240 to 260": [1.1, 0.002, 0.0, 0.03, 2.2], "260 to 280": [0.3, 0.001, 0.0, 0.03, 0.0]}}, "notes_on_the_results": {"remarks": ["2 of the 6 melts showed Bragg peaks at first, and ended amorphous only when cooled again, faster."]}, "run_times": ["r²SCAN+rVV10 relaxation, perturbation theory with a field and Allen–Feldman sums in our DFT code, 2 runs (100 atoms): 2,772 to 2,910 s each on 16 vCPUs (AMD EPYC).", "r²SCAN+rVV10 relaxation, perturbation theory and Allen–Feldman sums in our DFT code, 5 runs (100 atoms): 1,164 to 2,850 s each on 16 vCPUs (AMD EPYC)."]}